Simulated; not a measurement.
{"formula": "BaSr3O4", "space_group": "Cmmm", "property": "self-trapping of a carrier as a small polaron", "of": {"carrier": "electron"}, "method": {"name": "r²SCAN supercell at one k-point, searched from several distortions in PBEsol, with the carrier's self-interaction avoided by taking its energy from an orbital of the distorted, neutral cell and its forces from a run with a twentieth of it", "program": "VASP 6.6.1, with our DFT code for the permittivities", "known_error": "In 34 cases in oxides and halides, of which only three were free holes, it agreed with measurement on whether a carrier traps itself."}, "notes": ["A starting distortion around a single atom was calculated for Sr and Ba, and for no other element.", "Only a few of the crystal's bonds and sites were distorted, so a trap elsewhere isn't ruled out.", "The remaining notes are on the crystal's structure and ground state.", "The gap in r²SCAN is typically 20 to 30% too narrow, by our tests."], "caution": "The crystal's structure or ground state is in some doubt; see the notes after the results.", "values": {"trapping_energy_eV": 0.0}, "structure": {"cell": {"a": 7.45, "b": 10.521, "c": 3.715}, "sites": [["Ba", "2a", 0, 0, 0], ["Sr", "2b", 0.5, 0, 0], ["Sr", "4f", 0.25, 0.25, 0.5], ["O", "4h", 0.261, 0, 0.5], ["O", "4i", 0, 0.255, 0]], "relaxed_in": "r²SCAN", "starting_structure": "a calculated one from the Alexandria database"}, "ground_state": {"method": "r²SCAN", "program": "our DFT code", "energy_above_hull_meV_per_atom": 26, "magnetic_order": "none"}, "notes_on_the_results": {"notes": ["The supercell has 48 atoms, and its images lie 9.8 Å apart. In that cell, at one mean-value k-point, away from Γ, VASP relaxed four starting distortions with PBEsol, in which none bound the electron, and then the likeliest of them with r²SCAN. In r²SCAN, at that k-point, the undistorted cell's lowest empty orbital is 49% on Sr and 46% on Ba, counting only what lies within spheres about the atoms, which would miss much of it if it is s-like.", "No self-trapped electron was found. From the likeliest starting structure it spread too far to count as localised in both functionals, even when the forces that it exerts on the atoms were artificially increased. So the trapping energy is given as 0. A large polaron, wider than the cell, isn't ruled out.", "The remaining notes are on the crystal's structure and ground state.", "Learned potentials relaxed some other structures of this formula and put them higher, and DFT didn't calculate them, so one may still be lower."]}, "run_times": {"this_property": ["Our DFT code, r²SCAN single point (8 atoms, 54 k-points): 6 s on 4 vCPUs (AMD EPYC).", "Our DFT code, r²SCAN DFPT Γ-point phonons, permittivity and Born charges with their ground state (8 atoms, 54 k-points, further k-points of its own for the field's response): 15 s on 16 vCPUs (AMD EPYC).", "pydefect, finite-size charge corrections: 2 s on 4 vCPUs (AMD EPYC)."]}}